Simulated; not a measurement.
{"step": "cyclo[CH2CH2CH2CH2CH2CH2CH2CH2]* → cyclo[CH2CH2CH2CH2CH2CH2CH2CH]* + H*", "face": "Rh(111)", "about": "Part of a network of reactions for the thermal atomic layer deposition of Rh on itself. The slab was cut from the crystal at rev-vdW-DF2's lattice (a = 3.811 Å), and is 6.6 Å thick, with its lowest 50% of atoms held. In rev-vdW-DF2's tests of this slab with Cl, CO and an adatom, a finer k-mesh than the energies' moved an energy of adsorption by up to 0.01 eV (0.6%), a wider cell (where the site was the same) by 0.04 eV (2.1%), and more held layers by 0.06 eV (3.0%), where the percentages are of those energies' mean size. The clean slab has no moment in rev-vdW-DF2, but r²SCAN+rVV10 has a magnetic state that is 3 meV an atom lower, which isn't used.", "method": "Plane-wave PAW DFT in our DFT code. rev-vdW-DF2 made the structures and vibrations, from starts that learned potentials proposed, and r²SCAN+rVV10, optB88-vdW and RPBE are single points on those structures. optB88-vdW is close kin to rev-vdW-DF2, so their agreement shows little, and RPBE has no dispersion, so it binds large fragments too weakly. A star marks what is adsorbed. Each fragment is alone in its cell on a clean face, where a film that grows is crowded and rough. Energies are electronic, with no zero-point energy unless they say so. The slab is Rh64, with its lowest 32 atoms held, in a cell of 1.01 nm² by 25 Å, with a dipole correction. Its k-mesh is 2×2 shifted for structures and 3×3 shifted for energies, which are extrapolated from a Gaussian smearing of 0.2 eV. Each energy had a search for lower electronic states. rev-vdW-DF2's also tested for a magnet, and the other methods have spin only where it found one. Wavenumbers are with the slab held still, so by the reduced mass the stretch of a bond to one of its atoms is too low, by up to about half where that atom is much the lighter. Reactants and products are each at their lowest found, and apart, from runs that aren't among those timed here. Free molecules and solids were relaxed in rev-vdW-DF2 too, in cells and meshes of their own, and each method has one cutoff for them and the slab. Atoms count as bonded within 1.22 times the sum of their covalent radii plus 0.1 Å, and hollows of different stacking aren't told apart.", "search": "The learned potential PET-MAD began 18 scans and 40 guesses with the bonds half made, and refined the lowest, which it also tried at 24 other places. Another learned potential climbed from 32 copies of the lowest tops. DFT tried 4 of the lowest paths, and a lower one may exist. Moves between sites and conformers are taken to be faster than the step. One calculator jumped between all these structures, which is the likely cause of any warning on its trajectory's energy.", "known_errors": ["Against 15 barriers of small molecules on Ru, Rh, Ir and NiAl, derived from measurements (three are those of functionals that match molecular beams, one of them RPBE), the mean absolute error was 0.41 eV (46% of the mean size) in rev-vdW-DF2, 0.50 (55%) in r²SCAN+rVV10, 0.35 (39%) in optB88-vdW and 0.16 (18%) in RPBE. On average rev-vdW-DF2 put the 7 from the gas 0.56 eV (77%) too low, the 5 splittings on the surface 0.29 eV (31%) too low and the 3 recombinations 0.28 eV (22%) too high. In rev-vdW-DF2, 29 differences between them of over 0.2 eV (0.87 on average) were 58% off, and 86% had the right sign. So rev-vdW-DF2 missed our pass mark (0.2 eV and 25%, with differences under 50% off and 85% right in sign). RPBE met it. Trends between faces are barely tested. No measured case had a halogen, a precursor or a large ligand, or was on Mo or a silicide.", "A random 162 steps were searched again on PET-MAD alone, about three times as hard and from another seed. In rev-vdW-DF2 its top was over 0.1 eV lower (about 14% of a typical barrier) in 24, and that much higher in 11. Only 10 of the lower ones were converged saddles that lead to the products, and those were at most 0.5 eV lower.", "As a test of the program alone, VASP made r²SCAN+rVV10 single points on the same structures for 1099 steps of smaller fragments without spin. Its barriers differed from our DFT code's by a mean 0.004 eV (0.6% of their mean size), and by at most 0.03."], "outcome": "The top is a saddle that was converged on DFT's forces, with a negative curvature along its mode. DFT relaxations from its two sides gave the structures before and after it. Those could stop at 0.05 eV/Å, so either may be a shelf and no true minimum.", "top_above_the_reactants_eV": {"rev-vdW-DF2": 0.69, "r²SCAN+rVV10": 0.68, "optB88-vdW": 0.79, "RPBE": 0.92, "range": "0.24 eV, 31% of their mean size (0.11 eV without RPBE)"}, "top_above_the_free_molecule_eV": {"rev-vdW-DF2": -0.18, "r²SCAN+rVV10": -0.45, "optB88-vdW": -0.2, "RPBE": 1.42, "range": "1.87 eV, 332% of their mean size (0.27 eV without RPBE)", "signs": "differ, but only by RPBE's"}, "reaction_energy_eV": {"rev-vdW-DF2": 0.1, "r²SCAN+rVV10": -0.03, "optB88-vdW": 0.23, "RPBE": 0.57, "range": "0.60 eV, 258% of their mean size (0.26 eV without RPBE)", "signs": "too near zero to tell"}, "rates": {"about": "By transition-state theory, at kT/h over the highest in free energy of the top and the two sides, with no tunnelling, diffusion or count of equivalent paths. Where two fragments meet, a constant is per site, and is to be multiplied by both coverages. The adsorbate's atoms vibrate harmonically on a rigid slab, with imaginary modes and those under 50 cm⁻¹ raised to that, which understates the entropy of what is loosely bound.", "°C": [200, 300, 400], "forward": {"rev-vdW-DF2_zero_point_change_to_the_top_eV": -0.17, "rev-vdW-DF2_prefactor_over_the_top_at_300_°C_per_s": "5.2e+12", "log10_rate_constant_per_s": {"rev-vdW-DF2": [7.1, 8.1, 8.9], "r²SCAN+rVV10": [7.1, 8.2, 8.9], "optB88-vdW": [6.0, 7.2, 8.1], "RPBE": [4.7, 6.1, 7.2], "range": [2.4, 2.1, 1.7], "range_without_RPBE": [1.1, 1.0, 0.8]}}, "backward": {"rev-vdW-DF2_zero_point_change_to_the_top_eV": 0.03, "rev-vdW-DF2_prefactor_over_the_top_at_300_°C_per_s": "5.2e+13", "log10_rate_constant_per_s": {"rev-vdW-DF2": [7.1, 8.3, 9.2], "r²SCAN+rVV10": [5.8, 7.2, 8.3], "optB88-vdW": [7.4, 8.6, 9.4], "RPBE": [9.6, 10.4, 11.0], "range": [3.8, 3.2, 2.7], "range_without_RPBE": [1.6, 1.4, 1.1]}}, "from_the_gas": {"about": "Of an ideal gas that is trapped at every collision, and then either leaves or takes this step, on 15 sites a nm².", "collisions_per_site_and_s_at_10_Pa": [7600.0, 6900.0, 6400.0], "log10_chance_per_collision": {"rev-vdW-DF2": [-0.5, -0.9, -1.2], "r²SCAN+rVV10": [0.0, 0.0, -0.1], "optB88-vdW": [-0.3, -0.7, -1.0], "RPBE": [-17.3, -14.9, -13.1], "range": [17.3, 14.9, 13.0], "range_without_RPBE": [0.5, 0.9, 1.1]}}}, "in_rev-vdW-DF2": {"apart": {"cyclo[CH2CH2CH2CH2CH2CH2CH2CH2]*": "no bond to the slab", "cyclo[CH2CH2CH2CH2CH2CH2CH2CH]*": "C to 1 Rh", "H*": "H to 3 Rh"}, "along_the_path": {"before": {"eV_against_the_top_on_the_structures_mesh": -0.64, "parting_C10–H12_Å": 1.13, "bonded": "no bond to the slab"}, "top": {"eV_against_the_top_on_the_structures_mesh": 0.0, "parting_C10–H12_Å": 1.64, "bonded": "C to 1 Rh; H to 1 Rh"}, "after": {"eV_against_the_top_on_the_structures_mesh": -0.44, "parting_C10–H12_Å": 2.69, "bonded": "C to 1 Rh; H to 1 Rh; H to 3 Rh"}}, "at_the_top": {"bonds_to_the_slab_Å": {"C10–Rh(s)": [2.25], "H12–Rh(s)": [1.61]}, "own_bonds_Å": {"C1–C4": 1.53, "C4–C7": 1.53, "C7–C10": 1.53, "C10–C13": 1.53, "C13–C16": 1.52, "C16–C19": 1.53, "C1–C22": 1.54, "C19–C22": 1.54}, "bader_charge_e": 0.02, "bader_charges_e": {"C1": 0.05, "C4": 0.03, "C7": 0.04, "C10": -0.11, "C13": 0.04, "C16": 0.03, "C19": 0.05, "C22": 0.03}, "work_function_eV": {"clean": 5.43, "with_it": 4.45}, "d_band_centre_of_the_bonded_atoms_when_clean_eV": -1.77, "largest_move_of_a_slab_atom_Å": 0.17, "wavenumbers_cm-1": "887i 35 40 56 70 82 132 164 214 280 305 321 326 398 422 453 527 549 670 751 773 777 806 823 881 911 940 982 987 1015 1070 1079 1088 1108 1131 1177 1211 1221 1253 1260 1261 1271 1304 1313 1326 1343 1348 1349 1357 1365 1375 1382 1394 1409 1420 1430 1904 2648 2684 2785 2790 2841 2854 2883 2891 2897 2902 2938 2941 2945 2951 2961", "structure_Å": "C1 0.00 0.00 4.12; H2 -0.08 0.42 5.14; H3 -0.23 -1.07 4.23; C4 -1.10 0.59 3.24; H5 -2.07 0.19 3.60; H6 -0.99 0.17 2.21; C7 -1.25 2.11 3.15; H8 -2.24 2.30 2.69; H9 -1.31 2.52 4.18; C10 -0.24 2.97 2.39; H11 -0.79 3.89 2.11; H12 0.41 1.81 1.44; C13 1.02 3.45 3.10; H14 1.32 4.39 2.60; H15 0.72 3.73 4.13; C16 2.27 2.58 3.19; H17 3.10 3.23 3.50; H18 2.56 2.25 2.15; C19 2.27 1.34 4.09; H20 1.96 1.64 5.11; H21 3.32 1.03 4.18; C22 1.46 0.11 3.65; H23 1.99 -0.77 4.03; H24 1.51 0.01 2.54; Rh(s) -0.09 2.66 0.17"}}, "notes": ["In RPBE the reactant lies above the free molecule at this structure, so that method's rates here mean little.", "No barrier was sought between the gas and its adsorbed state."], "run_times": ["a search for a fragment's poses with the learned potential PET-MAD (88 atoms): 251 s on 16 vCPUs (AMD EPYC).", "a search for a step's saddles with the learned potential PET-MAD (88 atoms): 490 s on 16 vCPUs (AMD EPYC).", "rev-vdW-DF2 search for a saddle and its ends in our DFT code, with the learned potential PET-MAD choosing the steps, 2 runs (88 atoms): 603 to 726 s each on 16 vCPUs (AMD EPYC).", "rev-vdW-DF2 relaxation of a slab in our DFT code (64 atoms): 27 s on 16 vCPUs (AMD EPYC).", "rev-vdW-DF2 single point on a slab in our DFT code, with a search for lower electronic states, 3 runs (64 to 88 atoms): 18 to 449 s each on 16 vCPUs (AMD EPYC).", "r²SCAN+rVV10 single point on a slab in our DFT code, with a search for lower electronic states, 2 runs (64 to 88 atoms): 101 to 229 s each on 16 vCPUs (AMD EPYC).", "optB88-vdW single point on a slab in our DFT code, with a search for lower electronic states, 2 runs (64 to 88 atoms): 40 to 80 s each on 16 vCPUs (AMD EPYC).", "RPBE single point on a slab in our DFT code, with a search for lower electronic states, 2 runs (64 to 88 atoms): 29 to 70 s each on 16 vCPUs (AMD EPYC).", "searches for saddles and their ends with a learned potential, and not DFT (88 atoms): 17 s on one shared H100.", "rev-vdW-DF2 force constants of an adsorbate by finite differences in our DFT code, 4 runs (88 atoms): 544 to 732 s each on 16 vCPUs (AMD EPYC)."]}